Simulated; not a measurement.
{"material": "MoIr₃ on GaP(001)", "family": "metallic compounds on III–V and II–VI semiconductors", "design": {"semiconductor": "GaP", "face": "(001)", "contact": "MoIr3"}, "name": "MoIr₃ on GaP(001)", "semiconductor": "GaP", "semiconductor_face": "(001)", "contact": "MoIr3", "contact_structure": "relaxed from COD 1523680", "contact_space_group": "P6_3/mmc", "spin": "none, so any magnetic order is left out", "terminating_element": null, "segregated_element": null, "method": "Periodic cells of alternating semiconductor and contact, each with two interfaces and its own orientation of the contact, which takes the strain. The learned potential PET-MAD chose each cell's endings and arrangement. Our DFT code then relaxed all but the semiconductor's middle in r²SCAN (PAW, 480 eV). A barrier joins r²SCAN's Fermi level to the bulk's HSE06 band edges through the electrostatic potential in that middle, with spin–orbit coupling in the valence edge. It and the interface energy are means of the cell's two interfaces. The interface energy is against the bulk semiconductor and the strained contact, whose strain energy is the learned potential's, at the chemical potentials given, and against the pure element for any added atoms. A relaxation has settled once its forces are under 0.12 eV/Å and the next step promises under 0.03 eV, or once they are under 0.35 eV/Å and two steps have gained under 0.03 eV.", "check_against_measurements": {"summary": "This method failed its comparison with measurements on such contacts. Against 47 published barriers of cleanly laid contacts on III–V crystals, nearly all pure metals and two on an antimony-covered face, it was 0.30 eV off (root mean square), and 0.19 eV too low on average. The difference between two contacts on one crystal was 0.22 eV off, which is worse than the 0.17 eV of predicting none, though the difference between two semiconductors under one metal did beat that. These compounds, the ordered alloys and interface energies are unchecked. So these values are this method's, and aren't known to be a real contact's.", "properties": {}}, "notes": ["every interface is clean and at 0 K; the search lets the outer 3 to 4 Å of each crystal mix, which for a reactive metal can take up most or all of the contact, as that may be only 11 Å thick", "the search is short and can miss the lowest arrangement, and the barriers have no image lowering or band bending", "the k-mesh is shifted to leave out the zone's centre, so states at a band's very edge aren't sampled; a negative barrier means that the Fermi level lies in the band, and its size is rough", "VASP supplied the band edges' small steps from the k-mesh to the true extrema, and the spin–orbit shift"], "caution": "Some of these results are doubtful; see the notes after them.", "electron_barrier_eV": 1.07, "hole_barrier_eV": 1.16, "hse06_band_gap_eV": 2.23, "interface_energy_J_per_m2": 1.35, "values_are": "means over the cells", "cells_without_a_result": 0, "barrier_standard_error_eV": 0.1, "barrier_standard_error_is": "from the 0.14 eV by which such a contact's cells usually scatter", "chemical_potentials_against_the_elements_eV": {"Ga": -0.53, "P": -0.53, "Mo": -0.72, "Ir": -0.24}, "cells": [{"contact_face": "(10-10)", "contact_strains_percent": [-0.7, -0.9], "area_angstrom2": 118.8, "formula": "Ga64Ir91Mo30P72", "electron_barrier_eV": 1.11, "hole_barrier_eV": 1.12, "interface_energy_J_per_m2": 1.43, "rough_electron_barriers_at_the_semiconductors_upper_and_lower_faces_from_the_field_in_its_middle_eV": [1.04, 1.19], "k_mesh": [6, 2, 1], "largest_force_eV_per_angstrom": 0.06, "relaxation_settled": true, "thickest_mixed_layer_angstrom": 0.6, "contact_atoms": 121, "contact_atoms_over_3.6_angstrom_from_the_semiconductors": 80, "structure_from_the_learned_potential": {"lattice_angstrom": [[3.854, 3.854, 0.0], [-15.415, 15.415, 0.0], [4.995, -4.996, 37.666]], "species": ["Ir", "Ir", "Ir", "Ir", "Ir", "Ir", "Ir", "Ir", "Ir", "Ir", "Mo", "Ir", "Mo", "Mo", "Mo", "Mo", "Ir", "Ir", "Ir", "Ir", "Ir", "Ir", "Ir", "Mo", "Mo", "Ir", "Ir", "Mo", "Mo", "Mo", "Ir", "Ir", "Ir", "Ir", "Ir", "Ir", "Ir", "Ir", "Ir", "Ir", "P", "P", "P", "P", "P", "P", "P", "P", "Ir", "Ga", "Ga", "Ga", "Ga", "Ga", "Ga", "Ga", "Ga", "P", "P", "P", "P", "P", "P", "P", "P", "Ga", "Ga", "Ga", "Ga", "Ga", "Ga", "Ga", "Ga", "P", "P", "P", "P", "P", "P", "P", "P", "Ga", "Ga", "Ga", "Ga", "Ga", "Ga", "Ga", "Ga", "P", "P", "P", "P", "P", "P", "P", "P", "Ga", "Ga", "Ga", "Ga", "Ga", "Ga", "Ga", "Ga", "P", "P", "P", "P", "P", "P", "P", "P", "Ga", "Ga", "Ga", "Ga", "Ga", "Ga", "Ga", "Ga", "P", "P", "P", "P", "P", "P", "P", "P", "Ga", "Ga", "Ga", "Ga", "Ga", "Ga", "Ga", "Ga", "P", "P", "P", "P", "P", "P", "P", "P", "Ga", "Ga", "Ga", "Ga", "Ga", "Ga", "Ga", "Ga", "P", "P", "P", "P", "P", "P", "P", "P", "Ga", "Ga", "Ga", "Ga", "Ga", "Ga", "Ga", "Ga", "P", "P", "P", "P", "P", "P", "P", "P", "Ir", "Ir", "Ir", "Ir", "Ir", "Ir", "Ir", "Ir", "Ir", "Ir", "Mo", "Mo", "Ir", "Ir", "Mo", "Mo", "Mo", "Ir", "Ir", "Ir", "Ir", "Ir", "Ir", "Ir", "Mo", "Mo", "Mo", "Mo", "Ir", "Mo", "Ir", "Ir", "Ir", "Ir", "Ir", "Ir", "Ir", "Ir", "Ir", "Ir", "Ir", "Ir", "Ir", "Ir", "Ir", "Ir", "Ir", "Ir", "Ir", "Ir", "Mo", "Mo", "Mo", "Mo", "Mo", "Ir", "Ir", "Ir", "Ir", "Ir", "Ir", "Ir", "Ir", "Ir", "Ir", "Mo", "Mo", "Mo", "Mo", "Mo", "Ir", "Ir", "Ir", "Ir", "Ir", "Ir", "Ir", "Ir", "Ir", "Ir"], "cartesian_positions_angstrom": [[-12.162, 12.195, -15.035], [-7.156, 11.044, -15.018], [-10.24, 14.123, -15.022], [-9.078, 9.119, -15.009], [-0.988, 4.868, -14.934], [-4.08, 7.963, -14.93], [-2.905, 2.948, -14.913], [-6.003, 6.037, -14.904], [-15.231, 15.281, -14.935], [-13.307, 17.199, -14.928], [-4.671, 10.475, -14.137], [-9.658, 11.621, -14.288], [-10.788, 16.622, -14.153], [-7.732, 13.549, -14.206], [-1.595, 7.382, -14.097], [1.533, 4.282, -14.104], [-3.485, 5.462, -14.138], [-0.388, 2.375, -14.168], [-6.583, 8.557, -14.146], [-12.731, 14.68, -14.164], [-9.277, 15.09, -12.677], [-6.184, 12.016, -12.664], [0.001, 5.863, -12.558], [-11.157, 13.096, -12.625], [-8.162, 10.142, -12.603], [-3.157, 8.946, -12.5], [-12.316, 18.133, -12.515], [-5.028, 7.033, -12.534], [-14.254, 16.227, -12.555], [-1.909, 3.931, -12.528], [-4.447, 4.495, -11.816], [-10.658, 10.69, -11.897], [-8.67, 12.554, -11.894], [-7.545, 7.617, -11.77], [-11.764, 15.612, -11.782], [-1.326, 1.386, -11.794], [0.54, 3.364, -11.708], [-2.494, 6.371, -11.665], [-5.667, 9.55, -11.691], [-13.657, 13.711, -11.696], [0.164, 6.743, -10.371], [-3.702, 9.692, -10.33], [-11.76, 17.376, -10.334], [-11.496, 13.755, -10.364], [-4.393, 6.297, -10.355], [-7.781, 9.453, -10.345], [0.375, 1.63, -10.234], [-7.688, 13.507, -10.064], [-1.472, 3.194, -9.794], [1.334, 4.611, -9.611], [-1.822, 5.884, -9.179], [-13.462, 13.48, -8.983], [-5.805, 9.6, -8.949], [-9.67, 13.532, -8.814], [-9.59, 9.568, -8.785], [-2.009, 9.666, -8.615], [-13.384, 17.18, -8.567], [-1.892, 3.94, -7.634], [-1.936, 7.642, -7.519], [-9.647, 15.468, -7.511], [1.886, 3.805, -7.48], [-5.764, 11.481, -7.492], [-9.633, 11.559, -7.504], [-5.808, 7.793, -7.429], [-13.454, 15.232, -7.41], [-7.727, 7.71, -6.092], [-7.702, 11.559, -6.129], [-3.815, 3.847, -6.203], [-3.838, 7.704, -6.116], [3.85, 3.866, -6.123], [-0.061, 3.868, -6.149], [-11.564, 11.566, -6.134], [-11.523, 15.409, -6.091], [-7.708, 9.634, -4.769], [-7.708, 13.488, -4.769], [-3.854, 5.781, -4.769], [-3.854, 9.634, -4.769], [0.0, 1.927, -4.769], [0.0, 5.781, -4.769], [-11.561, 13.488, -4.769], [-11.561, 17.342, -4.769], [-5.781, 5.781, -3.406], [-5.781, 9.634, -3.406], [-1.927, 1.927, -3.406], [-1.927, 5.781, -3.406], [-9.634, 17.342, -3.406], [1.927, 1.927, -3.406], [-9.634, 9.634, -3.406], [-9.634, 13.488, -3.406], [-5.781, 7.708, -2.044], [-5.781, 11.561, -2.044], [-1.927, 3.854, -2.044], [-1.927, 7.708, -2.044], [-13.488, 15.415, -2.044], [1.927, 3.854, -2.044], [-9.634, 11.561, -2.044], [-9.634, 15.415, -2.044], [-3.854, 3.854, -0.681], [-3.854, 7.708, -0.681], [3.854, 3.854, -0.681], [0.0, 3.854, -0.681], [-11.561, 11.561, -0.681], [-11.561, 15.415, -0.681], [-3.854, 11.561, -0.681], [-7.708, 11.561, -0.681], [-3.854, 5.781, 0.681], [-3.854, 9.634, 0.681], [0.0, 1.927, 0.681], [0.0, 5.781, 0.681], [-11.561, 13.488, 0.681], [-11.561, 17.342, 0.681], [-7.708, 9.634, 0.681], [-7.708, 13.488, 0.681], [-1.927, 1.927, 2.044], [-1.927, 5.781, 2.044], [-9.634, 17.342, 2.044], [1.927, 1.927, 2.044], [-9.634, 9.634, 2.044], [-9.634, 13.488, 2.044], [-5.781, 5.781, 2.044], [-5.781, 9.634, 2.044], [-1.927, 3.854, 3.406], [-1.927, 7.708, 3.406], [-13.488, 15.415, 3.406], [1.927, 3.854, 3.406], [-9.634, 11.561, 3.406], [-9.634, 15.415, 3.406], [-5.781, 7.708, 3.406], [-5.781, 11.561, 3.406], [3.854, 3.854, 4.769], [0.0, 3.854, 4.769], [-11.561, 11.561, 4.769], [-11.561, 15.415, 4.769], [-3.854, 11.561, 4.769], [-7.708, 11.561, 4.769], [0.0, 7.708, 4.769], [-3.854, 7.708, 4.769], [0.0, 1.928, 6.148], [0.007, 5.768, 6.119], [-11.53, 13.476, 6.128], [-11.566, 17.357, 6.122], [-7.724, 9.633, 6.163], [-7.661, 13.482, 6.16], [-3.864, 5.784, 6.105], [-3.914, 9.64, 6.149], [-1.95, 9.627, 7.424], [-1.932, 5.759, 7.438], [-13.476, 13.516, 7.439], [-9.592, 13.469, 7.489], [-13.479, 17.348, 7.501], [-1.936, 1.938, 7.498], [-5.833, 9.698, 7.565], [-5.756, 13.436, 7.592], [-9.681, 15.45, 8.79], [-1.876, 7.689, 8.77], [-5.862, 7.68, 8.802], [-13.389, 15.402, 8.853], [1.923, 3.865, 8.866], [-2.027, 3.882, 8.851], [-9.512, 11.551, 8.903], [-5.84, 11.556, 9.101], [-3.862, 7.611, 9.948], [-11.547, 11.683, 9.978], [-15.343, 15.394, 10.14], [-0.078, 3.915, 10.148], [-11.496, 15.463, 10.31], [-0.067, 7.708, 10.297], [-3.813, 11.345, 10.326], [-7.8, 11.492, 10.621], [0.001, 1.946, 11.4], [-3.55, 9.22, 11.611], [-0.267, 5.749, 11.686], [-11.338, 17.44, 11.705], [-11.57, 13.371, 11.697], [-3.902, 5.986, 11.672], [-8.108, 14.094, 11.74], [-7.18, 9.39, 11.766], [-11.421, 15.338, 13.056], [-8.25, 12.184, 13.013], [-4.045, 4.055, 13.035], [-7.249, 7.264, 13.027], [-2.117, 6.037, 13.094], [-13.35, 13.363, 13.13], [-5.294, 9.222, 13.112], [-10.192, 10.249, 13.179], [0.972, 2.92, 13.234], [-1.019, 1.051, 13.238], [-2.72, 8.568, 13.83], [-8.899, 14.71, 13.906], [-10.822, 12.836, 13.862], [-4.648, 6.589, 13.826], [-12.025, 17.839, 13.962], [0.417, 5.416, 13.944], [-5.836, 11.674, 13.946], [-7.751, 9.715, 13.967], [-13.895, 15.858, 14.019], [-1.567, 3.54, 13.998], [-1.175, 6.999, 15.466], [-10.449, 16.262, 15.513], [-4.265, 10.084, 15.477], [-7.38, 13.179, 15.543], [-9.289, 11.283, 15.46], [-6.195, 8.131, 15.442], [-3.111, 5.058, 15.459], [-12.366, 14.351, 15.5], [1.896, 3.919, 15.622], [-0.029, 1.994, 15.54], [-3.689, 7.578, 16.225], [-11.795, 11.834, 16.281], [-5.625, 5.642, 16.251], [-6.776, 10.674, 16.282], [-9.867, 13.768, 16.31], [-8.72, 8.735, 16.296], [-14.87, 14.901, 16.36], [-0.608, 4.506, 16.338], [-12.937, 16.834, 16.371], [-2.538, 2.572, 16.35], [-13.324, 13.361, 17.916], [-0.991, 1.035, 17.959], [-4.082, 4.124, 17.885], [-7.165, 7.201, 17.87], [-10.252, 10.293, 17.901], [-11.4, 15.289, 17.937], [0.928, 2.957, 17.962], [-2.157, 6.052, 17.87], [-5.235, 9.126, 17.855], [-8.321, 12.216, 17.905], [-13.905, 15.87, 18.755], [-1.575, 3.545, 18.724], [-4.658, 6.627, 18.661], [-7.742, 9.711, 18.697], [-10.823, 12.794, 18.726], [-11.972, 17.794, 18.742], [0.351, 5.471, 18.712], [-2.732, 8.549, 18.65], [-5.816, 11.633, 18.693], [-8.896, 14.721, 18.714], [-12.369, 14.325, 20.333], [-0.035, 1.997, 20.351], [-3.114, 5.081, 20.284], [-6.206, 8.171, 20.269], [-9.283, 11.247, 20.312], [-10.437, 16.258, 20.331], [1.895, 3.926, 20.335], [-1.189, 7.011, 20.27], [-4.279, 10.094, 20.256], [-7.357, 13.178, 20.301], [-14.868, 14.912, 21.155], [-2.532, 2.578, 21.123], [-5.625, 5.659, 21.036], [-8.713, 8.748, 21.085], [-11.783, 11.826, 21.126], [-12.946, 16.832, 21.138], [-0.61, 4.504, 21.108], [-3.697, 7.593, 21.039], [-6.789, 10.672, 21.101], [-9.86, 13.747, 21.118]]}, "structure_relaxed_in_r2scan": {"lattice_angstrom": [[3.854, 3.854, 0.0], [-15.415, 15.415, 0.0], [5.014, -5.014, 37.66]], "species": ["Ir", "Ir", "Ir", "Ir", "Ir", "Ir", "Ir", "Ir", "Ir", "Ir", "Mo", "Ir", "Mo", "Mo", "Mo", "Mo", "Ir", "Ir", "Ir", "Ir", "Ir", "Ir", "Ir", "Mo", "Mo", "Ir", "Ir", "Mo", "Mo", "Mo", "Ir", "Ir", "Ir", "Ir", "Ir", "Ir", "Ir", "Ir", "Ir", "Ir", "P", "P", "P", "P", "P", "P", "P", "P", "Ir", "Ga", "Ga", "Ga", "Ga", "Ga", "Ga", "Ga", "Ga", "P", "P", "P", "P", "P", "P", "P", "P", "Ga", "Ga", "Ga", "Ga", "Ga", "Ga", "Ga", "Ga", "P", "P", "P", "P", "P", "P", "P", "P", "Ga", "Ga", "Ga", "Ga", "Ga", "Ga", "Ga", "Ga", "P", "P", "P", "P", "P", "P", "P", "P", "Ga", "Ga", "Ga", "Ga", "Ga", "Ga", "Ga", "Ga", "P", "P", "P", "P", "P", "P", "P", "P", "Ga", "Ga", "Ga", "Ga", "Ga", "Ga", "Ga", "Ga", "P", "P", "P", "P", "P", "P", "P", "P", "Ga", "Ga", "Ga", "Ga", "Ga", "Ga", "Ga", "Ga", "P", "P", "P", "P", "P", "P", "P", "P", "Ga", "Ga", "Ga", "Ga", "Ga", "Ga", "Ga", "Ga", "P", "P", "P", "P", "P", "P", "P", "P", "Ga", "Ga", "Ga", "Ga", "Ga", "Ga", "Ga", "Ga", "P", "P", "P", "P", "P", "P", "P", "P", "Ir", "Ir", "Ir", "Ir", "Ir", "Ir", "Ir", "Ir", "Ir", "Ir", "Mo", "Mo", "Ir", "Ir", "Mo", "Mo", "Mo", "Ir", "Ir", "Ir", "Ir", "Ir", "Ir", "Ir", "Mo", "Mo", "Mo", "Mo", "Ir", "Mo", "Ir", "Ir", "Ir", "Ir", "Ir", "Ir", "Ir", "Ir", "Ir", "Ir", "Ir", "Ir", "Ir", "Ir", "Ir", "Ir", "Ir", "Ir", "Ir", "Ir", "Mo", "Mo", "Mo", "Mo", "Mo", "Ir", "Ir", "Ir", "Ir", "Ir", "Ir", "Ir", "Ir", "Ir", "Ir", "Mo", "Mo", "Mo", "Mo", "Mo", "Ir", "Ir", "Ir", "Ir", "Ir", "Ir", "Ir", "Ir", "Ir", "Ir"], "cartesian_positions_angstrom": [[-12.18, 12.211, -15.034], [-7.158, 11.064, -15.02], [-10.245, 14.14, -15.028], [-9.093, 9.137, -15.01], [-1.002, 4.888, -14.928], [-4.097, 7.977, -14.939], [-2.908, 2.98, -14.923], [-6.005, 6.063, -14.914], [-15.238, 15.298, -14.949], [-13.322, 17.208, -14.929], [-4.668, 10.485, -14.127], [-9.67, 11.638, -14.29], [-10.81, 16.638, -14.144], [-7.74, 13.563, -14.18], [-1.603, 7.395, -14.088], [1.517, 4.297, -14.097], [-3.498, 5.486, -14.142], [-0.397, 2.389, -14.168], [-6.599, 8.572, -14.16], [-12.736, 14.7, -14.178], [-9.295, 15.103, -12.71], [-6.188, 12.016, -12.7], [-0.011, 5.875, -12.554], [-11.183, 13.115, -12.61], [-8.157, 10.159, -12.587], [-3.163, 8.964, -12.512], [-12.339, 18.152, -12.525], [-5.05, 7.048, -12.538], [-14.267, 16.231, -12.545], [-1.894, 3.949, -12.538], [-4.438, 4.506, -11.815], [-10.656, 10.675, -11.896], [-8.677, 12.601, -11.886], [-7.549, 7.62, -11.742], [-11.786, 15.636, -11.752], [-1.353, 1.424, -11.774], [0.54, 3.385, -11.71], [-2.504, 6.376, -11.707], [-5.659, 9.538, -11.707], [-13.687, 13.73, -11.737], [0.206, 6.785, -10.371], [-3.708, 9.689, -10.312], [-11.738, 17.4, -10.305], [-11.506, 13.786, -10.343], [-4.372, 6.315, -10.36], [-7.787, 9.447, -10.326], [0.429, 1.583, -10.297], [-7.68, 13.528, -10.074], [-1.465, 3.226, -9.768], [1.244, 4.637, -9.593], [-1.771, 5.85, -9.23], [-13.472, 13.481, -8.988], [-5.805, 9.593, -8.948], [-9.671, 13.531, -8.837], [-9.593, 9.569, -8.78], [-1.991, 9.652, -8.625], [-13.406, 17.182, -8.572], [-1.881, 3.933, -7.595], [-1.926, 7.619, -7.542], [-9.634, 15.461, -7.514], [1.883, 3.797, -7.485], [-5.77, 11.482, -7.488], [-9.632, 11.564, -7.513], [-5.811, 7.773, -7.433], [-13.447, 15.239, -7.412], [-7.73, 7.708, -6.096], [-7.713, 11.557, -6.135], [-3.813, 3.843, -6.211], [-3.831, 7.698, -6.13], [3.85, 3.866, -6.132], [-0.053, 3.865, -6.144], [-11.554, 11.566, -6.141], [-11.513, 15.408, -6.097], [-7.708, 9.634, -4.769], [-7.708, 13.488, -4.769], [-3.854, 5.781, -4.769], [-3.854, 9.634, -4.769], [0.0, 1.927, -4.769], [0.0, 5.781, -4.769], [-11.561, 13.488, -4.769], [-11.561, 17.342, -4.769], [-5.781, 5.781, -3.406], [-5.781, 9.634, -3.406], [-1.927, 1.927, -3.406], [-1.927, 5.781, -3.406], [-9.634, 17.342, -3.406], [1.927, 1.927, -3.406], [-9.634, 9.634, -3.406], [-9.634, 13.488, -3.406], [-5.781, 7.708, -2.044], [-5.781, 11.561, -2.044], [-1.927, 3.854, -2.044], [-1.927, 7.708, -2.044], [-13.488, 15.415, -2.044], [1.927, 3.854, -2.044], [-9.634, 11.561, -2.044], [-9.634, 15.415, -2.044], [-3.854, 3.854, -0.681], [-3.854, 7.708, -0.681], [3.854, 3.854, -0.681], [0.0, 3.854, -0.681], [-11.561, 11.561, -0.681], [-11.561, 15.415, -0.681], [-3.854, 11.561, -0.681], [-7.708, 11.561, -0.681], [-3.854, 5.781, 0.681], [-3.854, 9.634, 0.681], [0.0, 1.927, 0.681], [0.0, 5.781, 0.681], [-11.561, 13.488, 0.681], [-11.561, 17.342, 0.681], [-7.708, 9.634, 0.681], [-7.708, 13.488, 0.681], [-1.927, 1.927, 2.044], [-1.927, 5.781, 2.044], [-9.634, 17.342, 2.044], [1.927, 1.927, 2.044], [-9.634, 9.634, 2.044], [-9.634, 13.488, 2.044], [-5.781, 5.781, 2.044], [-5.781, 9.634, 2.044], [-1.927, 3.854, 3.406], [-1.927, 7.708, 3.406], [-13.488, 15.415, 3.406], [1.927, 3.854, 3.406], [-9.634, 11.561, 3.406], [-9.634, 15.415, 3.406], [-5.781, 7.708, 3.406], [-5.781, 11.561, 3.406], [3.854, 3.854, 4.769], [0.0, 3.854, 4.769], [-11.561, 11.561, 4.769], [-11.561, 15.415, 4.769], [-3.854, 11.561, 4.769], [-7.708, 11.561, 4.769], [0.0, 7.708, 4.769], [-3.854, 7.708, 4.769], [0.002, 1.929, 6.145], [0.006, 5.767, 6.117], [-11.528, 13.477, 6.128], [-11.565, 17.359, 6.119], [-7.726, 9.632, 6.158], [-7.665, 13.481, 6.158], [-3.867, 5.786, 6.106], [-3.911, 9.638, 6.146], [-1.954, 9.623, 7.433], [-1.933, 5.749, 7.44], [-13.477, 13.524, 7.442], [-9.595, 13.466, 7.497], [-13.478, 17.358, 7.505], [-1.936, 1.926, 7.501], [-5.836, 9.686, 7.562], [-5.76, 13.433, 7.589], [-9.683, 15.456, 8.786], [-1.89, 7.681, 8.77], [-5.867, 7.677, 8.816], [-13.393, 15.412, 8.853], [1.923, 3.866, 8.877], [-2.02, 3.872, 8.85], [-9.529, 11.544, 8.91], [-5.848, 11.542, 9.091], [-3.865, 7.611, 9.957], [-11.566, 11.68, 9.981], [-15.344, 15.402, 10.149], [-0.075, 3.919, 10.16], [-11.497, 15.47, 10.318], [-0.074, 7.723, 10.294], [-3.836, 11.325, 10.334], [-7.806, 11.485, 10.617], [-0.004, 1.95, 11.414], [-3.523, 9.214, 11.627], [-0.278, 5.759, 11.666], [-11.314, 17.448, 11.686], [-11.555, 13.378, 11.681], [-3.906, 5.966, 11.646], [-8.133, 14.093, 11.738], [-7.153, 9.364, 11.751], [-11.392, 15.314, 13.087], [-8.232, 12.178, 13.012], [-4.054, 4.07, 13.06], [-7.299, 7.261, 13.037], [-2.119, 6.046, 13.064], [-13.341, 13.357, 13.106], [-5.296, 9.248, 13.105], [-10.207, 10.234, 13.164], [0.945, 2.92, 13.228], [-0.985, 1.046, 13.237], [-2.721, 8.562, 13.833], [-8.89, 14.703, 13.911], [-10.824, 12.82, 13.88], [-4.628, 6.581, 13.833], [-12.028, 17.813, 13.943], [0.422, 5.428, 13.924], [-5.848, 11.674, 13.962], [-7.764, 9.721, 13.957], [-13.886, 15.849, 14.052], [-1.564, 3.544, 14.028], [-1.175, 6.995, 15.481], [-10.438, 16.266, 15.525], [-4.252, 10.088, 15.478], [-7.37, 13.19, 15.558], [-9.278, 11.289, 15.438], [-6.185, 8.139, 15.418], [-3.108, 5.071, 15.446], [-12.357, 14.338, 15.495], [1.904, 3.916, 15.627], [-0.023, 1.992, 15.516], [-3.68, 7.586, 16.23], [-11.792, 11.833, 16.298], [-5.619, 5.64, 16.257], [-6.763, 10.675, 16.286], [-9.858, 13.778, 16.322], [-8.713, 8.734, 16.297], [-14.861, 14.904, 16.368], [-0.602, 4.501, 16.34], [-12.934, 16.823, 16.375], [-2.528, 2.58, 16.346], [-13.311, 13.364, 17.928], [-0.985, 1.034, 17.963], [-4.074, 4.125, 17.881], [-7.153, 7.205, 17.866], [-10.238, 10.302, 17.907], [-11.394, 15.288, 17.94], [0.938, 2.956, 17.963], [-2.153, 6.052, 17.87], [-5.23, 9.126, 17.853], [-8.318, 12.212, 17.905], [-13.896, 15.867, 18.766], [-1.568, 3.541, 18.73], [-4.654, 6.627, 18.654], [-7.736, 9.714, 18.696], [-10.812, 12.792, 18.73], [-11.968, 17.794, 18.738], [0.357, 5.473, 18.709], [-2.724, 8.551, 18.646], [-5.808, 11.634, 18.68], [-8.892, 14.72, 18.707], [-12.359, 14.33, 20.343], [-0.026, 1.999, 20.349], [-3.106, 5.082, 20.276], [-6.2, 8.168, 20.263], [-9.273, 11.248, 20.318], [-10.422, 16.259, 20.325], [1.904, 3.924, 20.333], [-1.183, 7.01, 20.256], [-4.273, 10.094, 20.238], [-7.351, 13.181, 20.297], [-14.864, 14.909, 21.144], [-2.528, 2.573, 21.117], [-5.619, 5.66, 21.032], [-8.707, 8.744, 21.078], [-11.78, 11.823, 21.12], [-12.929, 16.836, 21.134], [-0.6, 4.506, 21.101], [-3.688, 7.592, 21.029], [-6.776, 10.677, 21.086], [-9.846, 13.755, 21.121]]}}, {"contact_face": "(10-11)", "contact_strains_percent": [-0.9, -1.8], "area_angstrom2": 104.0, "formula": "Ga56Ir84Mo24P62", "electron_barrier_eV": 1.03, "hole_barrier_eV": 1.21, "interface_energy_J_per_m2": 1.28, "k_mesh": [6, 2, 1], "largest_force_eV_per_angstrom": 0.083, "relaxation_settled": true, "thickest_mixed_layer_angstrom": 0.0, "contact_atoms": 108, "contact_atoms_over_3.6_angstrom_from_the_semiconductors": 68, "structure_from_the_learned_potential": {"lattice_angstrom": [[3.854, 3.854, 0.0], [-15.415, 11.561, 0.0], [-8.106, 3.664, 37.746]], "species": ["Ir", "Ir", "Ir", "Ir", "Ir", "Ir", "Ir", "Ir", "Ir", "Mo", "Mo", "Mo", "Ir", "Ir", "Mo", "Ir", "Mo", "Mo", "Ir", "Ir", "Ir", "Ir", "Ir", "Ir", "Ir", "Ir", "Ir", "Ir", "Ir", "Ir", "P", "P", "P", "P", "P", "P", "P", "Ga", "Ga", "Ga", "Ga", "Ga", "Ga", "Ga", "P", "P", "P", "P", "P", "P", "P", "Ga", "Ga", "Ga", "Ga", "Ga", "Ga", "Ga", "P", "P", "P", "P", "P", "P", "P", "Ga", "Ga", "Ga", "Ga", "Ga", "Ga", "Ga", "P", "P", "P", "P", "P", "P", "P", "Ga", "Ga", "Ga", "Ga", "Ga", "Ga", "Ga", "P", "P", "P", "P", "P", "P", "P", "Ga", "Ga", "Ga", "Ga", "Ga", "Ga", "Ga", "P", "P", "P", "P", "P", "P", "P", "Ga", "Ga", "Ga", "Ga", "Ga", "Ga", "Ga", "P", "P", "P", "P", "P", "P", "P", "Ga", "Ga", "Ga", "Ga", "Ga", "Ga", "Ga", "P", "P", "P", "P", "P", "P", "P", "Ga", "Ga", "Ga", "Ga", "Ga", "Ga", "Ga", "P", "P", "P", "P", "P", "P", "Ir", "Ir", "Ir", "Ir", "Ir", "Ir", "Ir", "Ir", "Ir", "Ir", "Ir", "Ir", "Ir", "Mo", "Mo", "Ir", "Ir", "Mo", "Mo", "Mo", "Ir", "Mo", "Ir", "Ir", "Ir", "Ir", "Ir", "Ir", "Ir", "Ir", "Ir", "Ir", "Ir", "Ir", "Ir", "Ir", "Mo", "Mo", "Mo", "Ir", "Ir", "Ir", "Ir", "Ir", "Ir", "Mo", "Mo", "Mo", "Ir", "Ir", "Ir", "Ir", "Ir", "Ir", "Ir", "Ir", "Ir", "Ir", "Ir", "Ir", "Mo", "Mo", "Mo", "Ir", "Ir", "Ir", "Ir", "Ir", "Ir", "Mo", "Mo", "Mo", "Ir", "Ir", "Ir", "Ir", "Ir", "Ir"], "cartesian_positions_angstrom": [[0.253, 0.295, -14.781], [2.184, 2.224, -14.775], [-2.303, 6.726, -14.738], [-4.227, 4.814, -14.727], [-6.804, 11.227, -14.737], [-8.736, 9.283, -14.721], [-11.162, 9.744, -13.635], [-4.686, 7.254, -13.614], [1.748, 4.608, -13.605], [-0.198, 2.656, -13.615], [-9.188, 11.662, -13.595], [-6.638, 5.303, -13.534], [-11.05, 13.539, -13.236], [-2.058, 4.534, -13.143], [-6.494, 9.034, -13.134], [-8.491, 7.124, -13.084], [-12.967, 11.587, -13.146], [-0.097, 6.467, -13.085], [-2.532, 6.988, -12.049], [-4.461, 5.059, -12.04], [-8.959, 9.531, -12.017], [-7.058, 11.429, -11.996], [2.032, 2.438, -12.027], [0.092, 0.436, -11.983], [0.133, 4.255, -11.506], [-10.881, 11.45, -11.534], [-1.846, 2.331, -11.419], [-9.026, 13.39, -11.41], [-6.305, 6.954, -11.409], [-4.38, 8.942, -11.017], [-6.926, 9.33, -10.733], [-11.409, 13.58, -10.673], [-1.136, 5.871, -10.536], [-3.528, 3.617, -10.471], [-10.754, 9.365, -10.49], [0.337, 2.125, -10.415], [-4.15, 6.735, -10.349], [-6.52, 5.81, -9.141], [-9.526, 13.505, -8.996], [-1.823, 1.97, -8.953], [-5.545, 9.484, -8.82], [-13.238, 13.528, -8.9], [-2.496, 5.797, -8.654], [-9.701, 9.56, -8.516], [-2.034, 7.833, -7.584], [-13.405, 11.552, -7.563], [1.985, 3.901, -7.554], [-9.563, 11.619, -7.508], [-5.859, 7.588, -7.502], [-1.982, 3.826, -7.461], [-9.558, 7.568, -7.427], [-7.671, 11.549, -6.096], [-3.897, 7.701, -6.142], [-7.656, 7.703, -6.062], [-0.003, 3.871, -6.145], [-3.946, 3.851, -6.142], [-11.534, 11.564, -6.124], [0.044, 0.017, -6.153], [-11.561, 9.634, -4.769], [-7.708, 5.781, -4.769], [-7.708, 9.634, -4.769], [0.0, 5.781, -4.769], [-3.854, 5.781, -4.769], [-11.561, 13.488, -4.769], [0.0, 1.927, -4.769], [-5.781, 9.634, -3.406], [-1.927, 5.781, -3.406], [-5.781, 5.781, -3.406], [1.927, 1.927, -3.406], [-1.927, 1.927, -3.406], [-9.634, 9.634, -3.406], [-9.634, 13.488, -3.406], [-9.634, 7.708, -2.044], [-1.927, 7.708, -2.044], [-5.781, 7.708, -2.044], [1.927, 3.854, -2.044], [-1.927, 3.854, -2.044], [-9.634, 11.561, -2.044], [-13.488, 11.561, -2.044], [-3.854, 7.708, -0.681], [0.0, 3.854, -0.681], [-3.854, 3.854, -0.681], [-11.561, 11.561, -0.681], [0.0, 0.0, -0.681], [-7.708, 7.708, -0.681], [-7.708, 11.561, -0.681], [-7.708, 5.781, 0.681], [0.0, 5.781, 0.681], [-3.854, 5.781, 0.681], [-11.561, 13.488, 0.681], [0.0, 1.927, 0.681], [-7.708, 9.634, 0.681], [-11.561, 9.634, 0.681], [-1.927, 5.781, 2.044], [1.927, 1.927, 2.044], [-1.927, 1.927, 2.044], [-9.634, 9.634, 2.044], [-9.634, 13.488, 2.044], [-5.781, 5.781, 2.044], [-5.781, 9.634, 2.044], [-1.927, 7.708, 3.406], [1.927, 3.854, 3.406], [-1.927, 3.854, 3.406], [-9.634, 11.561, 3.406], [-13.488, 11.561, 3.406], [-5.781, 7.708, 3.406], [-9.634, 7.708, 3.406], [0.0, 3.854, 4.769], [-11.561, 11.561, 4.769], [0.0, 0.0, 4.769], [-7.708, 7.708, 4.769], [-7.708, 11.561, 4.769], [-3.854, 3.854, 4.769], [-3.854, 7.708, 4.769], [-0.03, 5.795, 6.164], [-11.552, 13.481, 6.173], [-0.021, 1.938, 6.182], [-7.725, 9.632, 6.099], [-11.541, 9.622, 6.169], [-3.823, 5.777, 6.104], [-7.71, 5.778, 6.08], [-5.766, 5.786, 7.385], [-5.792, 9.608, 7.4], [1.927, 1.938, 7.531], [-9.588, 9.575, 7.522], [-9.608, 13.436, 7.539], [-1.979, 1.983, 7.54], [-1.959, 5.864, 7.543], [-5.763, 7.683, 8.703], [-9.514, 7.589, 8.848], [-13.465, 11.542, 8.9], [-2.048, 7.848, 8.888], [1.897, 3.893, 8.926], [-2.033, 3.947, 8.926], [-9.526, 11.47, 8.933], [-7.566, 7.163, 10.127], [-11.503, 11.428, 10.204], [-0.077, 3.964, 10.21], [-7.518, 11.222, 10.245], [-4.009, 4.248, 10.26], [-4.006, 8.125, 10.22], [0.015, 0.063, 10.274], [-7.099, 9.108, 11.545], [-0.5, 6.168, 11.583], [-11.505, 13.441, 11.632], [-4.349, 6.27, 11.838], [-0.032, 1.859, 11.943], [-10.886, 9.002, 11.966], [-4.911, 8.754, 12.506], [-6.835, 6.792, 12.532], [-11.325, 11.238, 12.656], [-0.311, 4.12, 12.656], [-9.394, 13.199, 12.702], [-2.252, 2.246, 12.696], [-4.17, 4.164, 13.103], [-13.214, 13.163, 13.187], [-2.277, 6.08, 13.149], [-11.222, 15.116, 13.211], [-8.746, 8.684, 13.178], [-6.785, 10.658, 13.246], [-2.734, 8.501, 14.226], [1.757, 4.006, 14.311], [-4.71, 6.627, 14.248], [-9.186, 11.063, 14.342], [-0.148, 2.054, 14.396], [-11.118, 9.167, 14.411], [-8.446, 6.498, 14.694], [-2.057, 3.941, 14.76], [-6.538, 8.43, 14.736], [-11.021, 12.919, 14.811], [-12.944, 11.009, 14.816], [-0.112, 5.83, 14.793], [-4.438, 4.399, 15.861], [-2.504, 6.335, 15.875], [-8.92, 8.894, 15.922], [-7.003, 10.81, 15.933], [-11.475, 15.307, 15.958], [-13.405, 13.378, 15.96], [-10.765, 10.753, 16.509], [-4.348, 8.183, 16.414], [-1.777, 1.742, 16.475], [-8.849, 12.67, 16.506], [-6.279, 6.25, 16.416], [0.161, 3.677, 16.474], [-13.163, 11.216, 17.588], [-6.742, 8.641, 17.533], [-0.331, 6.085, 17.531], [-11.24, 13.146, 17.587], [-8.67, 6.717, 17.538], [-2.256, 4.154, 17.524], [0.395, 1.505, 18.12], [-8.595, 10.494, 18.113], [-2.18, 7.932, 18.059], [2.327, 3.431, 18.115], [-10.511, 8.562, 18.109], [-4.102, 5.999, 18.052], [-0.084, 3.907, 19.19], [-9.064, 12.894, 19.221], [-6.502, 6.471, 19.164], [-2.005, 1.984, 19.19], [-10.99, 10.97, 19.226], [-4.572, 8.398, 19.166], [-12.833, 12.815, 19.75], [-6.407, 10.239, 19.728], [-3.847, 3.821, 19.703], [-10.908, 14.737, 19.756], [-8.338, 8.309, 19.73], [-1.926, 5.742, 19.704], [0.177, 1.73, 20.843], [-8.809, 10.717, 20.843], [-2.395, 8.146, 20.798], [2.105, 3.656, 20.832], [-10.73, 8.783, 20.844], [-4.32, 6.213, 20.793], [-1.674, 3.567, 21.373], [-10.656, 12.571, 21.4], [-8.098, 6.141, 21.358], [0.256, 5.497, 21.36], [-12.584, 10.644, 21.406], [-6.164, 8.064, 21.353], [-2.143, 5.978, 22.422], [-11.14, 14.974, 22.47], [-8.553, 8.542, 22.479], [-4.079, 4.035, 22.424], [-13.057, 13.058, 22.468], [-6.641, 10.463, 22.476]]}, "structure_relaxed_in_r2scan": {"lattice_angstrom": [[3.854, 3.854, 0.0], [-15.415, 11.561, 0.0], [-8.103, 3.647, 37.721]], "species": ["Ir", "Ir", "Ir", "Ir", "Ir", "Ir", "Ir", "Ir", "Ir", "Mo", "Mo", "Mo", "Ir", "Ir", "Mo", "Ir", "Mo", "Mo", "Ir", "Ir", "Ir", "Ir", "Ir", "Ir", "Ir", "Ir", "Ir", "Ir", "Ir", "Ir", "P", "P", "P", "P", "P", "P", "P", "Ga", "Ga", "Ga", "Ga", "Ga", "Ga", "Ga", "P", "P", "P", "P", "P", "P", "P", "Ga", "Ga", "Ga", "Ga", "Ga", "Ga", "Ga", "P", "P", "P", "P", "P", "P", "P", "Ga", "Ga", "Ga", "Ga", "Ga", "Ga", "Ga", "P", "P", "P", "P", "P", "P", "P", "Ga", "Ga", "Ga", "Ga", "Ga", "Ga", "Ga", "P", "P", "P", "P", "P", "P", "P", "Ga", "Ga", "Ga", "Ga", "Ga", "Ga", "Ga", "P", "P", "P", "P", "P", "P", "P", "Ga", "Ga", "Ga", "Ga", "Ga", "Ga", "Ga", "P", "P", "P", "P", "P", "P", "P", "Ga", "Ga", "Ga", "Ga", "Ga", "Ga", "Ga", "P", "P", "P", "P", "P", "P", "P", "Ga", "Ga", "Ga", "Ga", "Ga", "Ga", "Ga", "P", "P", "P", "P", "P", "P", "Ir", "Ir", "Ir", "Ir", "Ir", "Ir", "Ir", "Ir", "Ir", "Ir", "Ir", "Ir", "Ir", "Mo", "Mo", "Ir", "Ir", "Mo", "Mo", "Mo", "Ir", "Mo", "Ir", "Ir", "Ir", "Ir", "Ir", "Ir", "Ir", "Ir", "Ir", "Ir", "Ir", "Ir", "Ir", "Ir", "Mo", "Mo", "Mo", "Ir", "Ir", "Ir", "Ir", "Ir", "Ir", "Mo", "Mo", "Mo", "Ir", "Ir", "Ir", "Ir", "Ir", "Ir", "Ir", "Ir", "Ir", "Ir", "Ir", "Ir", "Mo", "Mo", "Mo", "Ir", "Ir", "Ir", "Ir", "Ir", "Ir", "Mo", "Mo", "Mo", "Ir", "Ir", "Ir", "Ir", "Ir", "Ir"], "cartesian_positions_angstrom": [[0.248, 0.315, -14.816], [2.182, 2.25, -14.809], [-2.29, 6.722, -14.737], [-4.214, 4.811, -14.736], [-6.804, 11.236, -14.741], [-8.74, 9.3, -14.72], [-11.195, 9.764, -13.681], [-4.678, 7.249, -13.648], [1.747, 4.62, -13.622], [-0.191, 2.642, -13.601], [-9.203, 11.672, -13.562], [-6.657, 5.31, -13.511], [-11.036, 13.525, -13.289], [-2.042, 4.534, -13.152], [-6.501, 9.068, -13.062], [-8.506, 7.139, -13.086], [-12.996, 11.607, -13.152], [-0.069, 6.487, -13.065], [-2.517, 6.99, -12.059], [-4.441, 5.075, -12.054], [-9.023, 9.532, -11.994], [-7.082, 11.447, -11.959], [2.038, 2.41, -12.084], [0.137, 0.378, -11.928], [0.145, 4.263, -11.514], [-10.935, 11.486, -11.544], [-1.83, 2.342, -11.408], [-9.084, 13.447, -11.422], [-6.282, 7.014, -11.425], [-4.302, 8.945, -11.049], [-7.099, 9.351, -10.668], [-11.499, 13.56, -10.588], [-1.099, 5.902, -10.542], [-3.518, 3.659, -10.457], [-10.836, 9.419, -10.466], [0.38, 2.141, -10.415], [-4.148, 6.746, -10.365], [-6.513, 5.839, -9.142], [-9.629, 13.486, -8.981], [-1.838, 1.948, -8.954], [-5.552, 9.506, -8.883], [-13.298, 13.507, -8.818], [-2.494, 5.769, -8.688], [-9.664, 9.55, -8.555], [-2.023, 7.817, -7.595], [-13.419, 11.526, -7.54], [1.976, 3.9, -7.526], [-9.565, 11.605, -7.511], [-5.857, 7.616, -7.515], [-1.976, 3.818, -7.457], [-9.558, 7.563, -7.442], [-7.664, 11.553, -6.113], [-3.895, 7.7, -6.161], [-7.66, 7.704, -6.079], [-0.011, 3.868, -6.142], [-3.946, 3.849, -6.154], [-11.528, 11.556, -6.13], [0.041, 0.014, -6.147], [-11.561, 9.634, -4.769], [-7.708, 5.781, -4.769], [-7.708, 9.634, -4.769], [0.0, 5.781, -4.769], [-3.854, 5.781, -4.769], [-11.561, 13.488, -4.769], [0.0, 1.927, -4.769], [-5.781, 9.634, -3.406], [-1.927, 5.781, -3.406], [-5.781, 5.781, -3.406], [1.927, 1.927, -3.406], [-1.927, 1.927, -3.406], [-9.634, 9.634, -3.406], [-9.634, 13.488, -3.406], [-9.634, 7.708, -2.044], [-1.927, 7.708, -2.044], [-5.781, 7.708, -2.044], [1.927, 3.854, -2.044], [-1.927, 3.854, -2.044], [-9.634, 11.561, -2.044], [-13.488, 11.561, -2.044], [-3.854, 7.708, -0.681], [0.0, 3.854, -0.681], [-3.854, 3.854, -0.681], [-11.561, 11.561, -0.681], [0.0, 0.0, -0.681], [-7.708, 7.708, -0.681], [-7.708, 11.561, -0.681], [-7.708, 5.781, 0.681], [0.0, 5.781, 0.681], [-3.854, 5.781, 0.681], [-11.561, 13.488, 0.681], [0.0, 1.927, 0.681], [-7.708, 9.634, 0.681], [-11.561, 9.634, 0.681], [-1.927, 5.781, 2.044], [1.927, 1.927, 2.044], [-1.927, 1.927, 2.044], [-9.634, 9.634, 2.044], [-9.634, 13.488, 2.044], [-5.781, 5.781, 2.044], [-5.781, 9.634, 2.044], [-1.927, 7.708, 3.406], [1.927, 3.854, 3.406], [-1.927, 3.854, 3.406], [-9.634, 11.561, 3.406], [-13.488, 11.561, 3.406], [-5.781, 7.708, 3.406], [-9.634, 7.708, 3.406], [0.0, 3.854, 4.769], [-11.561, 11.561, 4.769], [0.0, 0.0, 4.769], [-7.708, 7.708, 4.769], [-7.708, 11.561, 4.769], [-3.854, 3.854, 4.769], [-3.854, 7.708, 4.769], [-0.026, 5.794, 6.156], [-11.548, 13.479, 6.166], [-0.016, 1.938, 6.174], [-7.718, 9.631, 6.103], [-11.536, 9.625, 6.165], [-3.823, 5.776, 6.103], [-7.714, 5.781, 6.081], [-5.768, 5.789, 7.388], [-5.793, 9.601, 7.424], [1.932, 1.934, 7.536], [-9.584, 9.577, 7.531], [-9.606, 13.443, 7.542], [-1.975, 1.971, 7.54], [-1.952, 5.853, 7.544], [-5.743, 7.673, 8.717], [-9.517, 7.595, 8.856], [-13.475, 11.543, 8.902], [-2.068, 7.84, 8.87], [1.903, 3.883, 8.923], [-2.023, 3.937, 8.92], [-9.525, 11.479, 8.932], [-7.558, 7.174, 10.138], [-11.512, 11.463, 10.188], [-0.067, 3.837, 10.203], [-7.532, 11.27, 10.261], [-4.021, 4.183, 10.203], [-3.995, 8.111, 10.27], [0.01, 0.07, 10.28], [-7.082, 9.152, 11.505], [-0.447, 6.159, 11.559], [-11.509, 13.441, 11.598], [-4.251, 6.148, 11.777], [-0.027, 1.894, 11.866], [-10.813, 9.04, 11.944], [-4.945, 8.798, 12.523], [-6.814, 6.822, 12.55], [-11.347, 11.23, 12.641], [-0.306, 4.13, 12.67], [-9.425, 13.195, 12.721], [-2.234, 2.224, 12.7], [-4.184, 4.132, 13.128], [-13.264, 13.201, 13.153], [-2.266, 6.086, 13.118], [-11.28, 15.138, 13.194], [-8.739, 8.73, 13.131], [-6.834, 10.684, 13.243], [-2.758, 8.506, 14.224], [1.76, 4.004, 14.29], [-4.7, 6.625, 14.186], [-9.204, 11.076, 14.352], [-0.176, 2.085, 14.415], [-11.13, 9.177, 14.374], [-8.469, 6.528, 14.655], [-2.061, 3.941, 14.731], [-6.544, 8.443, 14.744], [-11.046, 12.925, 14.788], [-12.972, 11.02, 14.798], [-0.116, 5.828, 14.849], [-4.448, 4.412, 15.863], [-2.517, 6.357, 15.875], [-8.931, 8.904, 15.926], [-7.015, 10.818, 15.941], [-11.482, 15.314, 15.968], [-13.409, 13.379, 15.981], [-10.77, 10.768, 16.502], [-4.351, 8.193, 16.38], [-1.781, 1.74, 16.476], [-8.866, 12.676, 16.49], [-6.289, 6.258, 16.388], [0.16, 3.68, 16.477], [-13.168, 11.217, 17.56], [-6.749, 8.646, 17.503], [-0.338, 6.089, 17.521], [-11.245, 13.153, 17.597], [-8.673, 6.716, 17.522], [-2.26, 4.156, 17.51], [0.391, 1.506, 18.14], [-8.604, 10.512, 18.115], [-2.188, 7.946, 18.046], [2.324, 3.43, 18.109], [-10.517, 8.571, 18.085], [-4.107, 6.008, 18.016], [-0.088, 3.908, 19.172], [-9.067, 12.901, 19.215], [-6.512, 6.478, 19.136], [-2.012, 1.987, 19.175], [-10.997, 10.973, 19.218], [-4.58, 8.409, 19.137], [-12.833, 12.81, 19.754], [-6.412, 10.24, 19.704], [-3.849, 3.821, 19.682], [-10.905, 14.732, 19.754], [-8.334, 8.315, 19.7], [-1.924, 5.745, 19.684], [0.172, 1.729, 20.847], [-8.815, 10.719, 20.838], [-2.405, 8.146, 20.768], [2.109, 3.652, 20.813], [-10.718, 8.776, 20.81], [-4.323, 6.208, 20.734], [-1.679, 3.564, 21.348], [-10.662, 12.573, 21.394], [-8.097, 6.147, 21.324], [0.254, 5.492, 21.342], [-12.58, 10.642, 21.404], [-6.172, 8.068, 21.336], [-2.148, 5.975, 22.38], [-11.141, 14.975, 22.475], [-8.54, 8.531, 22.469], [-4.087, 4.03, 22.379], [-13.061, 13.062, 22.477], [-6.628, 10.463, 22.444]]}}], "notes_on_the_results": {"notes": ["in cells 1 and 2 the two interfaces together are rich in the semiconductor's anions, as the search could choose among a face's endings and add atoms; a real contact with fewer to draw on could have another barrier", "the chemical potentials given are in the middle of the range that the two crystals allow; the search could add or remove atoms at those, as if from a reservoir, and the interface energy includes what that gained; had the two crystals been their only source, with pure elements left over, the same cells would give about 1.7 J/m², or less if those elements reacted in turn"]}, "run_times": ["structure search with the learned potential PET-MAD, 4 runs (157 to 257 atoms): 695 to 1,313 s each on 16 vCPUs (AMD EPYC, Intel Xeon).", "r²SCAN relaxation in our DFT code, 2 runs (226 to 257 atoms): 1,004 to 1,175 s each on 60 vCPUs (AMD EPYC).", "r²SCAN single point in our DFT code (257 atoms): 1,168 s on 60 vCPUs (AMD EPYC).", "r²SCAN single point in our DFT code (226 atoms): 326 s on 60 vCPUs (AMD EPYC)."]}